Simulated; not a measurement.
{"formula": "K2CoCl4", "space_group": "P2_1/m", "property": "relaxed structure and formation energy", "method": {"name": "r²SCAN+U+rVV10 (U = 2.3 eV on Co)", "program": "dft", "known_error": "On oxides and halides with a U in our tests, it missed measured formation enthalpies by 0.03 eV per atom and volumes by 2% on average. Its competing phases and elements may have used any of our builds. Put on one zero, their energies agreed within 0.13 meV per atom in nine of ten, but about one magnetic run in fifty ended in another state."}, "notes": ["A learned potential took the relaxation's first steps, and DFT finished it. No distortion of lower symmetry was looked for, except any that an order of spins or orbitals brings, so the crystal may be unstable against one.", "The hull is built from a list of measured and predicted phases of these elements, in the same method. Most of those were relaxed by a learned potential and then loosely by DFT, which in a few left the potential's cell as it was.", "The energies of the metals with a U, and of O₂, F₂ and Cl₂, each have a shift that is fitted to measured formation enthalpies.", "A label such as K1 counts that element's sites, in the structure's order.", "The formation energy is relative to bcc K, Co's fitted energy and Cl₂'s fitted energy.", "Its gap is called direct or indirect in the zone of the magnetic cell, which is twice as large as the crystal's primitive cell and folds its bands.", "In our tests on five chlorides and bromides, the gap in r²SCAN with a U was up to 1.5 eV too narrow.", "r²SCAN+U+rVV10 can choose the wrong magnetic order, or give one to a crystal that really has none."], "caution": "Some of these results are doubtful; see the notes after them.", "structure": {"cell": {"a": 6.869, "b": 6.901, "c": 8.62, "beta": 109.08}, "sites": [["K", "2e", 0.2091, 0.25, 0.0484], ["K", "2e", 0.281, 0.25, 0.573], ["Co", "2e", 0.778, 0.25, 0.2057], ["Cl", "2e", 0.5777, 0.25, 0.3684], ["Cl", "2e", 0.6007, 0.25, 0.9317], ["Cl", "4f", -0.0005, 0.4968, 0.7342]], "relaxed_in": "r²SCAN+U+rVV10 (U = 2.3 eV on Co)", "before_relaxation": {"source": "a calculated one from the Alexandria database", "space_group": "P2_1/m", "cell": {"a": 7.102, "b": 7.168, "c": 8.772, "beta": 108.29}, "sites": [["K", "2e", 0.2116, 0.25, 0.0487], ["K", "2e", 0.2752, 0.25, 0.5705], ["Co", "2e", 0.7711, 0.25, 0.2019], ["Cl", "2e", 0.5766, 0.25, 0.3621], ["Cl", "2e", 0.6008, 0.25, 0.9373], ["Cl", "4f", 0.0167, 0.5052, 0.7405]]}}, "values": {"formation_energy_eV_per_atom": -1.741, "energy_above_hull_meV_per_atom": 8, "band_gap_eV": 3.67, "gap_is_direct": false, "least_direct_gap_eV": 3.7, "density_g_per_cm3": 2.4, "volume_Å3_per_atom": 27.58, "magnetic_order": "antiferromagnetic", "kind_of_order_is_decided_in_this_method": true, "net_moment_μB_per_formula_unit": 0.0, "dimensions_of_bonding": 3, "is_polar": false, "nearest_neighbours_Å": {"Co–Cl": 2.26, "K–Cl": 3.07}, "neighbours": {"K1": "8 Cl (6 at 3.07 to 3.22 and 2 at 3.67 Å) and 2 Co at 3.64 and 3.69 Å [1 more Cl at 3.97 Å]", "K2": "8 Cl at 3.10 to 3.58 Å", "Co": "4 Cl (1 at 2.26, 2 at 2.27 and 1 at 2.28 Å) [CoCl₄ tetrahedron, angles 101 to 115°]", "Cl1": "1 Co at 2.26 Å and 4 K (1 at 3.07, 1 at 3.10 and 2 at 3.58 Å)", "Cl2": "1 Co at 2.28 Å and 4 K (1 at 3.15, 1 at 3.17 and 2 at 3.67 Å)", "Cl3": "1 Co at 2.27 Å and 4 K at 3.12 to 3.23 Å"}, "lowest_mixture_of_other_formulas": [{"formula": "KCoCl3", "space_group": "Pnma", "share_of_atoms": 0.714, "formation_energy_eV_per_atom": -1.556, "structure_is_by_analogy": true}, {"formula": "KCl", "space_group": "Fm-3m", "share_of_atoms": 0.286, "formation_energy_eV_per_atom": -2.232, "structure_is_from": "the Materials Project"}], "energy_above_that_mixture_meV_per_atom": 8}, "measured": ["Measured on K2CoCl4 (P21/c): volume 28.35 Å³/atom (diffraction)."], "notes_on_the_results": {"notes": ["The lowest orders that were compared lie within 1 meV per magnetic atom of each other, so in this method the crystal would order only below about 10 K, if at all, unless other pairs of spins couple more strongly.", "Another structure of this formula, a measured one (COD 2107305) in space group P2_1/c, lies 6 meV per atom below the crystal. That structure has a formation energy of −1.747 eV per atom and 27.3 Å³ per atom, and is listed with 28 atoms in its primitive cell. On its own mesh of k-points, that structure's gap is 3.7 eV in r²SCAN+U+rVV10 (a full calculation may find another magnetic order, and a gap that differs by about 1 eV).", "Occupations of the d shells' natural orbitals, out of 1 for each spin, with U = 2.3 eV on Co: Co, majority 1.00 × 5 and minority 0.99 × 2, 0.12, 0.11 × 2.", "The electrons with a U may settle in several states, and this is the lowest that a search found in this cell."]}, "run_times": {"relaxation_and_ground_state": ["The learned potential PET-OMat, first guess at the structure, which DFT may not use (14 atoms): 9 s on 4 vCPUs (AMD EPYC).", "r²SCAN+U+rVV10 single point, 8 runs (14 atoms, 24 k-points): from 16 s (light settings) to 43 s (spin-polarised) on 4 vCPUs (Intel Xeon), summing to 4.1 min.", "r²SCAN+U+rVV10 single point, 12 runs (spin-polarised): from 6 s (28 atoms, 9 k-points, light settings) to 57 s (28 atoms, 48 k-points) on 16 vCPUs, summing to 3.2 min.", "r²SCAN+U+rVV10 search for the lowest filling of the orbitals (14 atoms, 6 k-points, spin-polarised, light settings): 2.8 min on 4 vCPUs (Intel Xeon).", "r²SCAN+U+rVV10 search for the lowest filling of the orbitals (28 atoms, 9 k-points, spin-polarised, light settings): 29 s on 16 vCPUs (Intel Xeon).", "r²SCAN+U+rVV10 relaxation (14 atoms, 24 k-points, spin-polarised, 6 steps): 21 s on 16 vCPUs (Intel Xeon).", "r²SCAN+U+rVV10 single point with band energies, 2 runs (28 atoms, 48 k-points, spin-polarised): 2.1 min (bands at 90 k-points) and 2.2 min (bands at 95 k-points) on 16 vCPUs (Intel Xeon).", "Together these used 2.7 vCPU-hours."]}}